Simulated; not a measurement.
{"property": "hyperfine couplings of a paramagnetic defect, as ESR and ENDOR would see them", "host": "wurtzite ZnO", "formula": "ZnO", "defect": "N on a site of O next to S on a site of O", "symbol": "N_O–S_O", "charge": 0, "spin_S": "1/2", "method": "Every coupling is calculated by DFT, and not measured, in the plane-wave PAW program VASP 6.6.1 (a patched build), with the tensors as in Szász, Hornos, Marsman and Gali (Phys. Rev. B 88, 075202). Each is under its method's name: the screened hybrid HSE06; DD-PBE0, an unscreened hybrid with a share of 1/ε∞ = 0.229 of exact exchange (with ε∞ from r²SCAN in our DFT code); the meta-GGA r²SCAN; or the GGA PBEsol. With less exact exchange a trapped carrier tends to spread further. The cell has 140 sites, on r²SCAN's lattice from our DFT code, with the Γ point alone, a cutoff of 400 eV and the PAW files N, O, S_GW and Zn_GW. The starting structure and the spin came from an earlier search over sites, shapes and spins, in r²SCAN and HSE06 in our DFT code. HSE06 relaxed it at that spin, aiming at forces under 0.05 eV/Å. Each method was then made self-consistent at that one structure and spin, from HSE06's orbitals. To show the one k-point's error, which is probably smaller in the hybrids, PBEsol was also run on a 2×2×2 Monkhorst–Pack mesh. The contact term includes VASP's perturbative term for the core's polarisation at N and O, which VASP finds with a GGA's potential in every method. It leaves out the frozen core's polarisation at S and Zn. The calculation is scalar-relativistic, with no spin–orbit coupling, and so has no g shift and no orbital term. It has no vibrations either. Nuclear spins, moments and abundances are from EasySpin's table, after Stone (IAEA INDC(NDS)-0658 and 0650). For Zn the quadrupole moment is from Stone's later table (INDC(NDS)-0833).", "lab_check": "For nuclei other than transition-metal guests' own, the method passed its check against 73 measured couplings of 45 centres: HSE06's median error in a coupling's size was 7%, with 65 within 30%. DD-PBE0's was 7%, r²SCAN's 10% and PBEsol's 19%. HSE06's median error in 16 measured quadrupole couplings' sizes was 8%, and 58 of 71 centres had the point group of their source's model. Signs weren't checked, and many of the measured values were read from abstracts or from others' tables. Another 8 measured centres have no finished calculation.", "known_error": "In tests in HSE06 on a few centres, the largest coupling of the atom with the most spin changed by up to 7% in a cell twice as large (5 centres, in SiC, AlN, Si₃N₄ and HfO₂), by up to 3% with a higher cutoff and finer grids (9 centres), and by under 1% when relaxed further (10). In the first two of those tests, weaker couplings changed by up to 11% and 6%. All of those were at the Γ point. For five more centres in smaller cells of InGaZnO₄, In₂O₃ and ZnO, three of them at a mean-value point, the higher cutoff and finer grids changed none by over 4%. In narrower gaps the spin reaches further, and the errors are larger: for Se⁺ in Si, in PBEsol, 512 sites on a mesh changed the nearest Si's coupling by about 20%, and a weaker one by over a factor of two. Each PAW file was tested on a few small radicals or free ions, against all-electron X2C in PySCF in the same functional, with the coupling's operator by our own code. Each isotope below has VASP's error in a for the worst test with s-like spin, and for the worst with pure p or d spin, whose a comes from polarisation alone, where there was such a test. Those errors are percentages of the all-electron HSE06 value, and a positive one lies on the side away from zero. With p or d spin, much of r²SCAN's and PBEsol's difference from HSE06 in a is this error in the core's treatment, so b and the atoms' spins compare the functionals more fairly. The field gradients weren't tested in that way. Quadrupole couplings of B, Zn, Ga, Ge and In may be somewhat off. Searching 61 defects again, with three times the random moves, found a lower state at 7 of their 183 stable charges (4%).", "definitions": "Couplings are for H = S·A·I, with the state's whole spin S, and include the sign of the isotope's magnetic moment. The isotropic part a is the contact term. The axial part b is half of the dipolar principal value of largest size, so an axial tensor has a + 2b along its axis and a − b across it. At g = 2, 28.0 MHz splits a line by 1 mT. Vzz is the electric field gradient's principal value of largest size, and η is |Vxx − Vyy|/|Vzz|. In the methods other than HSE06, b and Vzz are from the principal values whose axes lie nearest to HSE06's. An atom's spin is the net spin, in electrons, of all the space that is nearer to it than to any other atom, so a vacancy's is shared among its neighbours. The parts by angular momentum are those within its PAW sphere, which misses much of a diffuse orbital and can take in some of a neighbour's. Places are in Å from the defect's middle. They and the axes are in the Cartesian frame of the primitive cell below. A small v is a vacancy.", "notes": ["The a of Zn is rough here, as it leaves out the core's polarisation. VASP's term for that is 15% of it in PBEsol."], "structure_in_HSE06": {"in_words": "One N lies on a 4-fold site of O, with 4 Zn at 1.97 to 1.98 Å. One S lies on a 4-fold site of O, with 4 Zn at 2.25 to 2.29 Å. Those two atoms are 3.15 Å apart.", "atoms_as_element_x_y_z_spin": ["N 0.00 0.89 1.30 0.68", "S 0.00 -0.89 -1.30 0.11", "Zn 1.67 1.79 1.83 0.03", "Zn 0.00 -1.00 1.86 0.01", "Zn -1.67 1.79 1.83 0.03", "Zn 0.00 1.27 -0.65 0.04", "Zn -1.82 -2.03 -0.63 0.00", "Zn 1.82 -2.03 -0.63 0.00", "Zn 0.00 -0.96 -3.58 0.01"]}, "spin_on_all_atoms_by_element": {"HSE06": {"N": 0.68, "O": 0.09, "S": 0.11, "Zn": 0.12}, "DD-PBE0": {"N": 0.67, "O": 0.1, "S": 0.11, "Zn": 0.12}, "r²SCAN": {"N": 0.61, "O": 0.14, "S": 0.11, "Zn": 0.14}, "PBEsol": {"N": 0.49, "O": 0.2, "S": 0.13, "Zn": 0.18}, "PBEsol on the mesh": {"N": 0.5, "O": 0.19, "S": 0.13, "Zn": 0.19}}, "isotopes": {"¹⁴N": {"I": "1", "γ/2π_MHz/T": 3.078, "Q_barn": 0.02044, "natural_abundance_percent": 99.632, "tests_on_radicals": {"with s-like spin": {"all_electron_a_in_HSE06_MHz": 127, "VASP's_error_percent": {"HSE06": 2, "r²SCAN": 13, "PBEsol": 5}}, "with pure p spin": {"all_electron_a_in_HSE06_MHz": 26.2, "VASP's_error_percent": {"HSE06": 6, "r²SCAN": 67, "PBEsol": 22}}, "VASP's_error_in_b_in_HSE06_percent": 3}}, "³³S": {"I": "3/2", "γ/2π_MHz/T": 3.272, "Q_barn": -0.0678, "natural_abundance_percent": 0.76, "tests_on_radicals": {"with s-like spin": {"all_electron_a_in_HSE06_MHz": 230, "VASP's_error_percent": {"HSE06": 1, "r²SCAN": -3, "PBEsol": 3}}, "with pure p spin": {"all_electron_a_in_HSE06_MHz": 34.3, "VASP's_error_percent": {"HSE06": -1, "r²SCAN": -18, "PBEsol": 18}}, "VASP's_error_in_b_in_HSE06_percent": 0}}, "⁶⁷Zn": {"I": "5/2", "γ/2π_MHz/T": 2.669, "Q_barn": 0.122, "natural_abundance_percent": 4.1, "tests_on_radicals": {"with s-like spin": {"all_electron_a_in_HSE06_MHz": 577, "VASP's_error_percent": {"HSE06": -2, "r²SCAN": -1, "PBEsol": 0}}, "VASP's_error_in_b_in_HSE06_percent": 3}}, "¹⁷O": {"I": "5/2", "γ/2π_MHz/T": -5.774, "Q_barn": -0.0256, "natural_abundance_percent": 0.038, "tests_on_radicals": {"with s-like spin": {"all_electron_a_in_HSE06_MHz": -275, "VASP's_error_percent": {"HSE06": 3, "r²SCAN": 15, "PBEsol": 6}}, "with pure p spin": {"all_electron_a_in_HSE06_MHz": -58.8, "VASP's_error_percent": {"HSE06": 5, "r²SCAN": 69, "PBEsol": 19}}, "VASP's_error_in_b_in_HSE06_percent": 2}}}, "about_the_shells": "No symmetry was imposed on the runs. The approximate point group has those of the crystal's operations that keep the nearby atoms within 0.07 Å (0.2 Å in a flexible network, if its bonds match), and the main spins and their couplings within 15%, in HSE06 or on a mesh if one was run. Spins and tensors are averaged over it, since the supercell and its k-point often have less symmetry than the defect. Where they split like nuclei by more than that, the group found is too low. A shell is the nuclei of one element that lie about as far from the defect's middle and whose principal values match within about 5% of the largest, by symmetry or by chance. Its values are their mean, and its place, neighbours and axis are those of one of them. Only the defect's own atoms, those with the most spin and the most strongly coupled are given, and none that lies nearly as close to the defect's image in the next cell. The values are for one frozen structure, whose spin can be gathered on fewer atoms than ESR finds. A real centre that hops or tunnels between like distortions shows their average, and one on another of the host's sites may differ.", "approximate_point_group": "Cs", "shells": [{"nucleus": "¹⁴N", "count": 1, "role": "the defect's own and the one with the most spin in HSE06", "place_Å": "0.00 0.89 1.30", "neighbours": "4 Zn at 1.97 to 1.98 Å", "spin_on_each_atom": {"HSE06": 0.678, "DD-PBE0": 0.671, "r²SCAN": 0.606, "PBEsol": 0.492, "PBEsol on the mesh": 0.498}, "spin_in_its_sphere_in_HSE06": {"s": 0.017, "p": 0.453}, "isotropic_a_MHz": {"HSE06": 22.2, "DD-PBE0": 21.4, "r²SCAN": 42.5, "PBEsol": 16.2, "PBEsol on the mesh": 15.9}, "core's_part_of_a_in_HSE06_MHz": -32.9, "axial_b_MHz": {"HSE06": 31.8, "DD-PBE0": 31.6, "r²SCAN": 29.2, "PBEsol": 23.0, "PBEsol on the mesh": 23.2}, "principal_values_in_HSE06_MHz": [85.9, -9.68, -9.51], "axis_of_b_in_HSE06": "0.00 0.59 0.81", "quadrupole_coupling_eQVzz/h_MHz": {"HSE06": 4.92, "DD-PBE0": 4.86, "r²SCAN": 4.22, "PBEsol": 3.26, "PBEsol on the mesh": 3.3}, "η_in_HSE06": 0.11}, {"nucleus": "³³S", "count": 1, "role": "the defect's own", "place_Å": "0.00 -0.89 -1.30", "from_the_nearest_atom_with_the_most_spin_Å": 3.15, "neighbours": "4 Zn at 2.25 to 2.29 Å", "spin_on_each_atom": {"HSE06": 0.108, "DD-PBE0": 0.109, "r²SCAN": 0.113, "PBEsol": 0.13, "PBEsol on the mesh": 0.131}, "spin_in_its_sphere_in_HSE06": {"s": 0.006, "p": 0.075}, "isotropic_a_MHz": {"HSE06": 20.4, "DD-PBE0": 19.8, "r²SCAN": 22.4, "PBEsol": 15.4, "PBEsol on the mesh": 16.3}, "axial_b_MHz": {"HSE06": 12.2, "DD-PBE0": 12.3, "r²SCAN": 12.4, "PBEsol": 14.4, "PBEsol on the mesh": 14.3}, "principal_values_in_HSE06_MHz": [44.8, 8.28, 8.17], "axis_of_b_in_HSE06": "0.00 0.70 0.71", "quadrupole_coupling_eQVzz/h_MHz": {"HSE06": -6.82, "DD-PBE0": -6.88, "r²SCAN": -6.65, "PBEsol": -7.95, "PBEsol on the mesh": -7.99}, "η_in_HSE06": 0.17}, {"nucleus": "⁶⁷Zn", "count": 1, "place_Å": "0.00 1.27 -0.65", "from_the_nearest_atom_with_the_most_spin_Å": 1.98, "neighbours": "2 O at 1.95 Å, 1 N at 1.98 Å and 1 S at 2.26 Å", "spin_on_each_atom": {"HSE06": 0.036, "DD-PBE0": 0.037, "r²SCAN": 0.038, "PBEsol": 0.043, "PBEsol on the mesh": 0.044}, "spin_in_its_sphere_in_HSE06": {"s": -0.004, "p": 0.017, "d": 0.029}, "isotropic_a_MHz": {"HSE06": -18.2, "DD-PBE0": -18.3, "r²SCAN": -21.3, "PBEsol": -13.5, "PBEsol on the mesh": -12.5}, "axial_b_MHz": {"HSE06": 6.38, "DD-PBE0": 6.41, "r²SCAN": 6.0, "PBEsol": 5.31, "PBEsol on the mesh": 5.48}, "principal_values_in_HSE06_MHz": [-27.8, -21.4, -5.44], "axis_of_b_in_HSE06": "0.00 -0.09 1.00", "quadrupole_coupling_eQVzz/h_MHz": {"HSE06": 14.3, "DD-PBE0": 14.4, "r²SCAN": 15.0, "PBEsol": 17.2, "PBEsol on the mesh": 17.0}, "η_in_HSE06": 0.71}, {"nucleus": "¹⁷O", "count": 2, "place_Å": "-1.63 1.80 3.82", "from_the_nearest_atom_with_the_most_spin_Å": 3.13, "neighbours": "4 Zn at 1.97 to 1.99 Å", "spin_on_each_atom": {"HSE06": 0.027, "DD-PBE0": 0.028, "r²SCAN": 0.031, "PBEsol": 0.033, "PBEsol on the mesh": 0.034}, "spin_in_its_sphere_in_HSE06": {"s": 0.001, "p": 0.025}, "isotropic_a_MHz": {"HSE06": -9.48, "DD-PBE0": -9.21, "r²SCAN": -9.94, "PBEsol": -7.71, "PBEsol on the mesh": -7.61}, "core's_part_of_a_in_HSE06_MHz": 4.02, "axial_b_MHz": {"HSE06": -4.9, "DD-PBE0": -4.96, "r²SCAN": -5.51, "PBEsol": -5.52, "PBEsol on the mesh": -5.56}, "principal_values_in_HSE06_MHz": [-19.3, -4.63, -4.53], "axis_of_b_in_HSE06": "-0.49 0.20 0.85", "quadrupole_coupling_eQVzz/h_MHz": {"HSE06": -0.21, "DD-PBE0": -0.21, "r²SCAN": -0.22, "PBEsol": -0.23, "PBEsol on the mesh": -0.21}, "η_in_HSE06": 0.5}, {"nucleus": "⁶⁷Zn", "count": 1, "place_Å": "0.00 -1.00 1.86", "from_the_nearest_atom_with_the_most_spin_Å": 1.97, "neighbours": "1 N at 1.97 Å and 3 O at 2.00 Å", "spin_on_each_atom": {"HSE06": 0.011, "DD-PBE0": 0.011, "r²SCAN": 0.015, "PBEsol": 0.019, "PBEsol on the mesh": 0.018}, "spin_in_its_sphere_in_HSE06": {"s": -0.003, "p": 0.001, "d": 0.014}, "isotropic_a_MHz": {"HSE06": -15.4, "DD-PBE0": -15.2, "r²SCAN": -17.2, "PBEsol": -12.3, "PBEsol on the mesh": -12.1}, "axial_b_MHz": {"HSE06": 2.67, "DD-PBE0": 2.71, "r²SCAN": 3.14, "PBEsol": 3.22, "PBEsol on the mesh": 3.14}, "principal_values_in_HSE06_MHz": [-18.6, -17.5, -10.1], "axis_of_b_in_HSE06": "0.00 0.71 -0.70", "quadrupole_coupling_eQVzz/h_MHz": {"HSE06": -8.47, "DD-PBE0": -8.46, "r²SCAN": -8.1, "PBEsol": -8.09, "PBEsol on the mesh": -7.93}, "η_in_HSE06": 0.7}, {"nucleus": "⁶⁷Zn", "count": 2, "place_Å": "-1.68 1.79 1.83", "from_the_nearest_atom_with_the_most_spin_Å": 1.97, "neighbours": "3 O at 1.96 to 1.99 Å and 1 N at 1.97 Å", "spin_on_each_atom": {"HSE06": 0.028, "DD-PBE0": 0.028, "r²SCAN": 0.032, "PBEsol": 0.035, "PBEsol on the mesh": 0.035}, "spin_in_its_sphere_in_HSE06": {"s": -0.001, "p": 0.006, "d": 0.022}, "isotropic_a_MHz": {"HSE06": -4.82, "DD-PBE0": -4.74, "r²SCAN": -8.97, "PBEsol": -3.22, "PBEsol on the mesh": -3.95}, "axial_b_MHz": {"HSE06": 4.46, "DD-PBE0": 4.51, "r²SCAN": 4.86, "PBEsol": 4.72, "PBEsol on the mesh": 4.75}, "principal_values_in_HSE06_MHz": [-10.8, -7.8, 4.11], "axis_of_b_in_HSE06": "0.97 -0.25 -0.02", "quadrupole_coupling_eQVzz/h_MHz": {"HSE06": 5.05, "DD-PBE0": 5.07, "r²SCAN": 5.04, "PBEsol": 5.35, "PBEsol on the mesh": 5.24}, "η_in_HSE06": 0.5}, {"nucleus": "⁶⁷Zn", "count": 1, "place_Å": "0.00 -0.96 -3.58", "from_the_nearest_atom_with_the_most_spin_Å": 5.22, "neighbours": "3 O at 1.96 Å and 1 S at 2.29 Å", "spin_on_each_atom": {"HSE06": 0.014, "DD-PBE0": 0.014, "r²SCAN": 0.015, "PBEsol": 0.019, "PBEsol on the mesh": 0.02}, "spin_in_its_sphere_in_HSE06": {"s": 0.001, "p": 0.005, "d": 0.004}, "isotropic_a_MHz": {"HSE06": 3.79, "DD-PBE0": 3.76, "r²SCAN": 1.39, "PBEsol": 1.37, "PBEsol on the mesh": 2.52}, "axial_b_MHz": {"HSE06": 1.39, "DD-PBE0": 1.42, "r²SCAN": 1.68, "PBEsol": 2.05, "PBEsol on the mesh": 2.08}, "principal_values_in_HSE06_MHz": [6.57, 2.48, 2.3], "axis_of_b_in_HSE06": "0.00 -0.17 0.98", "quadrupole_coupling_eQVzz/h_MHz": {"HSE06": 11.0, "DD-PBE0": 11.1, "r²SCAN": 11.1, "PBEsol": 11.7, "PBEsol on the mesh": 11.8}, "η_in_HSE06": 0.14}, {"nucleus": "¹⁷O", "count": 2, "place_Å": "1.64 -1.93 -4.04", "from_the_nearest_atom_with_the_most_spin_Å": 6.26, "neighbours": "4 Zn at 1.96 to 1.98 Å", "spin_on_each_atom": {"HSE06": 0.007, "DD-PBE0": 0.007, "r²SCAN": 0.009, "PBEsol": 0.013, "PBEsol on the mesh": 0.012}, "spin_in_its_sphere_in_HSE06": {"p": 0.006}, "isotropic_a_MHz": {"HSE06": -2.16, "DD-PBE0": -2.08, "r²SCAN": -2.53, "PBEsol": -1.73, "PBEsol on the mesh": -2.51}, "core's_part_of_a_in_HSE06_MHz": 0.94, "axial_b_MHz": {"HSE06": -1.16, "DD-PBE0": -1.19, "r²SCAN": -1.61, "PBEsol": -2.2, "PBEsol on the mesh": -2.0}, "principal_values_in_HSE06_MHz": [-4.48, -1.01, -0.98], "axis_of_b_in_HSE06": "-0.60 0.24 0.76", "quadrupole_coupling_eQVzz/h_MHz": {"HSE06": -0.72, "DD-PBE0": -0.72, "r²SCAN": -0.69, "PBEsol": -0.66, "PBEsol on the mesh": -0.66}, "η_in_HSE06": 0.89}], "agreement_between_methods": {"about": "Each is against HSE06. The overlap is 1 − Σ|s − s′|/Σ(|s| + |s′|) over all atoms, and is 1 where their spins are the same. The counts and the mean are over the shells above that have a principal value of 5 MHz or more in HSE06, and the mean is of the changes' sizes, in the principal value whose axis lies nearest to that of HSE06's largest. DD-PBE0 has nearly HSE06's share of exact exchange in this host, so their agreement is little test.", "DD-PBE0": {"overlap_of_the_atoms'_spins": 0.99, "shells_with_the_same_sign_of_a": "7 of 7", "same_strongest_shell": true, "mean_change_in_the_largest_principal_value_percent": 1}, "r²SCAN": {"overlap_of_the_atoms'_spins": 0.93, "shells_with_the_same_sign_of_a": "7 of 7", "same_strongest_shell": true, "mean_change_in_the_largest_principal_value_percent": 18}, "PBEsol": {"overlap_of_the_atoms'_spins": 0.81, "shells_with_the_same_sign_of_a": "7 of 7", "same_strongest_shell": true, "mean_change_in_the_largest_principal_value_percent": 13}}, "host_crystal": {"space_group": "P6_3mc", "primitive_cell_Å": ["3.2354 0.0000 0.0000", "-1.6177 2.8020 0.0000", "0.0000 0.0000 5.2115"], "supercell_matrix": [[2, 4, -1], [1, -3, -1], [-4, -3, -1]], "nearest_image_Å": 12.4}, "run_times": ["a rough start in PBEsol or PBEsol+U, an HSE06 relaxation, and the couplings in HSE06 and then in the three other methods, and in PBEsol on a mesh, in VASP (140 atoms): 4,324 s on 32 vCPUs (Intel Xeon)."]}